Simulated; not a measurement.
{"formula": "Sr2Mg5Au3", "space_group": "Cmc2_1", "property": "electric field gradients and quadrupole couplings", "method": {"name": "r²SCAN", "program": "dft", "known_error": "These runs use's own PAW data, which differ from the ground state's."}, "notes": ["The gradients are for atoms at rest. Vzz is the tensor's principal value of largest size. A coupling is the size of eQVzz/h, for the isotope's tabulated quadrupole moment Q (Stone, IAEA, INDC(NDS)-0833, 2021). A site's number counts its element's sites in the structure's order.", "Spin–orbit coupling is left out, which can move the gradients at and beside Au. In our tests it moved some heavy elements' by next to nothing, and Bi's in Bi₂Se₃ by over half."], "caution": "Some of these results are doubtful; see the notes after them.", "values": {"sites": {"Sr1": {"Vzz_1e21_V_per_m2": 2.4, "asymmetry": 0.3, "isotope": "87Sr", "quadrupole_coupling_size_MHz": 17.7, "highest_NQR_line_MHz": 2.93}, "Sr2": {"Vzz_1e21_V_per_m2": 6.14, "asymmetry": 0.84, "isotope": "87Sr", "quadrupole_coupling_size_MHz": 45.3, "highest_NQR_line_MHz": 7.1}, "Mg1": {"Vzz_1e21_V_per_m2": 0.69, "asymmetry": 0.22, "isotope": "25Mg", "quadrupole_coupling_size_MHz": 3.32, "highest_NQR_line_MHz": 0.986}, "Mg2": {"Vzz_1e21_V_per_m2": -0.72, "asymmetry": 0.14, "isotope": "25Mg", "quadrupole_coupling_size_MHz": 3.44, "highest_NQR_line_MHz": 1.03}, "Mg3": {"Vzz_1e21_V_per_m2": 1.08, "asymmetry": 0.77, "isotope": "25Mg", "quadrupole_coupling_size_MHz": 5.18, "highest_NQR_line_MHz": 1.42}, "Mg4": {"Vzz_1e21_V_per_m2": -1.07, "asymmetry": 0.91, "isotope": "25Mg", "quadrupole_coupling_size_MHz": 5.13, "highest_NQR_line_MHz": 1.38}, "Mg5": {"Vzz_1e21_V_per_m2": -0.26, "asymmetry": 0.66, "isotope": "25Mg", "quadrupole_coupling_size_MHz": 1.26, "highest_NQR_line_MHz": 0.354}, "Au1": {"Vzz_1e21_V_per_m2": 17.9, "asymmetry": 0.68, "Vzz_axis": "towards a neighbouring Sr", "isotope": "197Au", "quadrupole_coupling_size_MHz": 237, "highest_NQR_line_MHz": 127}, "Au2": {"Vzz_1e21_V_per_m2": -3.29, "asymmetry": 0.34, "Vzz_axis": "along a", "isotope": "197Au", "quadrupole_coupling_size_MHz": 43.5, "highest_NQR_line_MHz": 22.2}, "Au3": {"Vzz_1e21_V_per_m2": -10.2, "asymmetry": 0.17, "Vzz_axis": "at 58° to its shortest bond (to Mg)", "isotope": "197Au", "quadrupole_coupling_size_MHz": 135, "highest_NQR_line_MHz": 68.0}}}, "structure": {"cell": {"a": 4.564, "b": 27.637, "c": 7.641}, "sites": [["Sr", "4a", 0, 0.0263, 0], ["Sr", "4a", 0, 0.324, 0.0661], ["Mg", "4a", 0, 0.0967, 0.3807], ["Mg", "4a", 0, 0.2082, 0.8763], ["Mg", "4a", 0, 0.2114, 0.2617], ["Mg", "4a", 0, 0.3668, 0.5495], ["Mg", "4a", 0, 0.4434, 0.1686], ["Au", "4a", 0, 0.1134, 0.7502], ["Au", "4a", 0, 0.2653, 0.5695], ["Au", "4a", 0, 0.4545, 0.7975]], "relaxed_in": "r²SCAN", "starting_structure": "a calculated one from the Alexandria database"}, "ground_state": {"method": "r²SCAN", "program": "dft", "energy_above_hull_meV_per_atom": 55, "magnetic_order": "none"}, "notes_on_the_results": {"notes": ["At Au2, a coarser mesh of k-points changes the gradient by 18%.", "By Löwdin's projections in the DFT code, Au1's d orbitals hold 9.77 electrons, and dxy + dx²−y² − (dxz + dyz)/2 − dz² is +0.02, with z along the axis of Vzz; Au2's d orbitals hold 9.79 electrons, and dxy + dx²−y² − (dxz + dyz)/2 − dz² is +0.01, with z along the axis of Vzz; Au3's d orbitals hold 9.77 electrons, and dxy + dx²−y² − (dxz + dyz)/2 − dz² is −0.01, with z along the axis of Vzz. These counts move charge from anions to cations, so they compare only between sites with like neighbours, and to about 0.03 electron. A positive imbalance makes Vzz more positive, but uneven p orbitals, which aren't counted, often outweigh it.", "The gradient at Au1, Au2 and Au3 is less sure than the known error says. Those of linear gold(I) were 11 to 38% too small, and those of square-planar gold(III) up to 1.9 mm/s off, most of all where the measured one is near zero.", "At Sr1, Sr2, Mg1, Mg2, Mg3, Mg4 and Mg5, a coarser mesh of k-points may change the gradient by up to a quarter, or by 0.04 × 10²¹ V/m² where it is small.", "Where the asymmetry is near 1, Vzz's sign and axis say little."]}, "run_times": {"this_property": ["r²SCAN single point with electric field gradients (20 atoms, 450 k-points): 98 s on 16 vCPUs (Intel Xeon).", "r²SCAN single point with electric field gradients on a coarser k-mesh as a check (20 atoms, 288 k-points): 4.5 min on 4 vCPUs (Intel Xeon).", "r²SCAN single point (20 atoms, 288 k-points): 74 s on 16 vCPUs (Intel Xeon).", "Together these used 64 vCPU-minutes."]}}